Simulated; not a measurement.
{"formula": "KNa3Cu2As2", "space_group": "Pm", "property": "band gap", "method": {"name": "HSE06, without phonons or spin–orbit coupling, but for the values that name the coupling", "program": "dft", "known_error": "In our tests on 80 compounds of Cu or Ag, HSE06 missed the measured gap by 0.35 eV on average, and was usually too narrow."}, "notes": ["Coordinates of k are in the reciprocal axes of the conventional cell."], "values": {"band_gap_eV": 1.21, "gap_type": "indirect", "valence_top_at": "zone-boundary point k = (0.5, 0, −0.5)", "conduction_bottom_at": "Γ", "least_direct_gap_eV": 1.72, "least_direct_gap_at": "zone-boundary point k = (0.5, 0, −0.5)", "band_gap_with_spin_orbit_eV": 1.2}, "structure": {"cell": {"a": 5.634, "b": 5.35, "c": 6.162, "beta": 103.39}, "sites": [["K", "1a", 0, 0, 0], ["Na", "1a", 0.3632, 0, 0.6686], ["Na", "1b", 0.0921, 0.5, 0.3613], ["Na", "1b", 0.7348, 0.5, 0.6825], ["Cu", "2c", 0.556, 0.2532, 0.1878], ["As", "1a", 0.7969, 0, 0.4581], ["As", "1b", 0.3145, 0.5, 0.9133]], "relaxed_in": "r²SCAN", "starting_structure": "a calculated one from the Open Quantum Materials Database"}, "ground_state": {"method": "r²SCAN", "program": "dft", "energy_above_hull_meV_per_atom": 24, "band_gap_eV": 0.82, "magnetic_order": "none"}, "notes_on_the_results": {"notes": ["The gap with spin–orbit coupling is HSE06's, less the 0.01 eV that the coupling takes from the gap in r²SCAN on this structure."]}, "run_times": {"this_property": ["HSE06 single point with band energies (8 atoms, 90 k-points, bands at 7 k-points): 41 s on 16 vCPUs (AMD EPYC).", "r²SCAN+SOC single point with band energies (8 atoms, 90 k-points, with a search for the band edges over many further k-points): 22 s on 16 vCPUs (AMD EPYC).", "Together these used 17 vCPU-minutes.", "Of these, the runs added for a study of the band edges with spin–orbit coupling (methods run: r²SCAN+SOC) used 5.9 vCPU-minutes.", "A calculation may also rest on runs that weren't added for it."]}}